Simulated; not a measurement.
{"film": "Ni2Al3", "face": "Ni₂Al₃(10-11)", "precursor": "Ni(CH2CHCH2)2", "co_reactants": ["Al(CH3)3", "H2"], "about": "A calculated cycle of thermal atomic layer deposition (ALD), in growth on one face of the film itself, so it says nothing of nucleation on another material. Its values are calculated, and use a measurement only where they say so. The precursor and the process may never have been tried, and volatility wasn't calculated. * marks an adsorbed species, (g) a gas and (s) a solid. Formulas show which atoms are joined, and no multiple bonds.", "caveat": "In rev-vdW-DF2's tests of this slab with Cl, CO and an adatom, a finer k-mesh than the energies' moved an energy of adsorption by up to 0.01 eV (0.9%), a wider cell (where the site was the same) by 0.01 eV (0.9%), and more held layers by 0.04 eV (2.9%), where the percentages are of those energies' mean size.", "series": ["Thermal ALD on Ni₂Al₃(10-11) with Al(CH3)3 and then H2, in which the metal's precursor changes", "Thermal ALD on Ni₂Al₃(10-11) from Ni(CH2CHCH2)2, in which the co-reactant changes", "Thermal ALD from Ni(CH2CHCH2)2 and Al(CH3)3 and then H2, in which the film or its face changes"], "conditions": "Ni(CH2CHCH2)2 at 10 Pa for 2 s, then Al(CH3)3 at 100 Pa for 10 s, then H2 at 100 Pa for 10 s, each followed by 5 s in vacuum. Single Al(CH3)3 units are in equilibrium with larger molecules, which are taken to land as such units with no barrier.", "method": {"slab": "The slab was cut from the crystal at rev-vdW-DF2's lattice (a = 4.023, c = 4.895 Å), and is 8.5 Å thick, with its lowest 56% of atoms held and Al outermost. In rev-vdW-DF2 it had the lowest surface energy of 27 endings of 9 low-index faces that aren't polar, each in its smallest cell, at chemical potentials midway between those of the film's equilibria with its two neighbouring solids.", "dft": "Plane-wave PAW DFT in our DFT code. Each adsorbed fragment and each step was calculated alone on a slab about 11 to 14 Å wide. Learned potentials proposed poses and paths, and rev-vdW-DF2 gave the structures and the adsorbates' harmonic vibrations. r²SCAN+rVV10, optB88-vdW and RPBE are single points on those. optB88-vdW is close kin to rev-vdW-DF2, so their agreement shows little. RPBE has no dispersion, and can leave a molecule unbound on those structures, which acts as a false barrier to its landing, so its kinetics means little for bulky precursors.", "network": "The steps were listed by rule: the loss of each ligand, the scissions of small fragments, chosen transfers of H and of ligands, and the ways to volatile products. A step outside that list may be faster. A metal complex or silane that any of our cycles doses is taken only in the pose in which it lands, even where a step makes it on the face. Some have a form that is lower by 0.2 to about 2 eV, so such a step can be far too slow. A larger ligand breaks down only by the one or two routes that a rough search with the learned potential PET-MAD found easiest, and takes H in one order. That choice matters: for one Ru precursor, adding other cycles' carbon fragments cut the growth 7 to 600 times, and the precursor's own deposition thousands of times. The co-reactant by itself runs on all this cycle's steps, which depend on the precursor's ligands, so its own deposit, and whether growth counts as self-limited, can differ greatly between cycles on one face.", "rates": "Harmonic transition-state theory, on the adsorbates' own modes less a saddle's lowest, with those under 50 cm⁻¹ raised to that, and ideal gases with their full entropy. There's no tunnelling, and equivalent paths count once. Diffusion and a molecule's landing in its adsorbed state are assumed to have no barrier. An atom joins or leaves a solid, with no barrier, as a bare adatom. On a flat face a lone one usually lies well above the solid, so the last ligand may leave more easily at a real step or island. A metal atom can also do so with one of the face's O, as at a kink, and in a further run with one halogen. Either can give etching, which may or may not be real. Where DFT's layers of a compound film's own elements, or of Al or Zn, gather into islands, atoms also pass straight between those and the solids, which can speed etching as well as growth, though a step's values are a lone adatom's. Other atoms first have to leave theirs.", "simulation": "Our own mean-field rate equations, with 15 sites a nm² and nothing fitted to measurements, ran from the clean face for up to 100 cycles. Residues can go on building up for thousands, so even a growth that isn't marked as still changing may later fall, or stop. By-products never return, one with a metal, Si or B but no C or H leaves no faster than its vapour pressure in that functional allows (where it isn't also a reactant, and the calculated solids and 100 Pa of O2 can make it up; RPBE's is often many powers of ten above the others', and can give false etching), and the face keeps its structure. In a cycle, residues stay on top and block the face, and a solid that their chemical potentials favour is only noted. The precursor was also run by itself, on the steps that all its cycles on this face share, and once more with its metal's carbides, nitrides, oxides and phosphides free to grow and one atomic layer of the film within reach. Any carbon of its own can also become graphite, with no barrier, in a third such run, and in no other. In those three its own O, and its N except on a nitride, are crowded as its other fragments are. No other solid has a surface of its own, so the model can miss the growth of an oxide that ends a real window. The cycles ended sooner only where they repeated exactly, or were very slow to integrate. Any others are marked as still changing if their deposit varied by over 5% plus 0.005 atoms a nm² in the last 30, unless they swing. A swing's mean can depend on the time steps. The metal and each calculated compound of the film's two elements can grow, with no barrier to nucleation or to mixing, though a bare metal atom reaches a compound only through its pure solid, and one atomic layer of the earlier film can react in each cycle, or in the whole of a reactant's run by itself. Many windows rest on that depth. Bare foreign adatoms that are under 1e-20 a site name no solid, unless the face also holds islands of them, or bare carbon chains.", "crowding": "A fragment's binding weakens as in DFT's layers of it, or of one with the same two or more atoms other than H, and steeply beyond the densest, which a small cell can make too sharp for a large ligand. Any other, and NH3, is raised by the layer's spreading pressure times its van der Waals footprint, and if it's volatile by at most its binding. Any attraction in DFT's layers is left out, unless single atoms gather into islands. A gas with a calculated vapour pressure counts as volatile above 1e-4 Pa, a sharp switch that can itself start or stop the growth. Only this cycle's own layers lend their curves, so another cycle on this face may crowd the same fragment differently. A molecule that may lie on top of the layer takes almost no room, so one that evaporates slowly can pile up past a layer. A metal complex's saddle is raised as its reactants are, and any other by the mean of its two sides. There are no hydrogen bonds between unlike species, so NH3 and H2O are hindered too much. In 5678 of our rev-vdW-DF2 calculations of a fragment or a saddle in a layer of another, made after this rule was chosen, the mean rise was 0.52 eV, and 0.80 eV by this rule, whose mean error was 0.50 eV (77% of the rises' mean size). 40% of those layers were of O, CO, Cl or F, and 75% on pure metals. A full layer can jam, since a step's products need their whole size in it, which can give a false lack of growth. Growth can be very sensitive to those sizes: making one residue 7% smaller cut one cycle's a hundredfold, and giving fragments that differ only in H their own sizes, in place of one, moved some onsets by over 200 K, in several functionals alike. The model also assumes that H crowds only H, that bare metal atoms crowd only each other, that a co-reactant's own O, N, halogen, Si, B, Al or Zn species crowd only each other (but for O beside a halide or oxide precursor), and that all the rest crowd each other. In DFT's layers those groups do crowd each other. The assumption stands in for a real layer's defects and for reactions on top of it, so the groups' amounts can add up to more than a real face holds. One further run has a single group. Where a layer was calculated in two cells, and its lone fragment binds more strongly in the wider one than in the narrower, that gain is left out, as is any smaller repulsion."}, "checks_against_measurements": ["This model missed our pass mark against published processes (70% of each outcome right, and temperatures within 50 K, better than guessing their median and 75% in order). So did an earlier version, whose cases guided its changes. It ran at its own doses, on flat faces, and is fitted to no case, but wasn't built blind to any. Growth counted, self-limited or not, at any temperature that the paper tried, unless one foreign solid stayed favoured. The figures are rev-vdW-DF2's. Its new cases are too few for a pass. Of 6 processes that grew the metal, it grew it in 3, but all of those are just old cases with one more dose. In 6 that grew an oxide or a nitride, it grew no metal, but nothing else either. For 7 precursors, its temperatures of decomposition were a mean 219 K from the published ones (42% of the absolute temperature; +162 K with its sign), or 120 K (23%; +40 K) if their carbon can become graphite, against 85 K for guessing their median. Many of the published ones are only upper bounds, and one is disputed. On the old cases, which are no test of the changes, it grew the metal in 19 of the 24 that did (RPBE in 4, and rev-vdW-DF2 in 2 if every adsorbate crowds every other), and wrongly in 3 of the 11 that didn't. It was off by 78 K (16%; +58 K) in 18 lowest reported temperatures of growth, against 47 K for guessing, and by 267 K (50%; +255 K) in 8 of decomposition, or 126 K (24%; +37 K) with graphite, against 86 K. Temperatures outside 50 to 650 °C count as those ends, and without graphite 9 of the 15 precursors didn't decompose below 650 °C. Most of the processes that grew the metal burn the ligands of Ru, Rh or Ir, and none confirms the model's growth from a chloride, or of a silicide or an aluminide.", "The model also missed our pass mark on published processes for Co, Cu, Ni, Pt, W and four nitrides, with no silicide or aluminide among them. They were listed beforehand, but the model was then changed after runs on closely related cycles, and a few weren't calculated. In rev-vdW-DF2 it grew the metal in 13 of 15 that did (7 if every adsorbate crowds every other, and 4 in RPBE), though two of those were only a Cu precursor's own decomposition. The count stayed at 13 until more of nitrogen's steps were added, which made it 14, but that came after these results had been seen, so the gain is no test. It grew the metal in just 2 of 12 more that had been set aside as poorer tests. It grew a conducting nitride in 2 of 10 that did, and only from 450 °C. Of 28 that gave an oxide, another nitride or nothing, it wrongly grew the conductor in 11 (4 with that crowding), and nothing in 14. With O₂ or O₃ as the only co-reactant, all 12 processes of Co, Cu, Ni and W really gave oxides, but it gave the metal in 7. It was off by a mean 122 K (23% of the absolute temperature; +89 K with its sign) in 11 lowest reported temperatures of growth, most of all on the nitrides, against 79 K for guessing their median. In 11 temperatures of decomposition, many only bounds and none on Cu or Ni, it was off by 264 K (51%; +264 K), or 135 K (26%; +84 K) with graphite, against 66 K. Those figures count as 650 °C the 2 that didn't grow below that, and the 7 that didn't decompose (1 with graphite).", "Against the tabulated enthalpies of 26 whole reactions of 12 precursors (halides, carbonyls and RuO₄), for each molecule of precursor, the mean absolute error was 1.57 eV (47% of the mean size) in rev-vdW-DF2, 1.59 (47%) in r²SCAN+rVV10, 1.94 (57%) in optB88-vdW and 1.76 (52%) in RPBE. Every one was too far uphill in every method, so the methods' spread doesn't show this error. VASP repeated three of them in all but RPBE, and was a further 0.05 to 0.36 eV uphill (2% to 13% of the error). In rev-vdW-DF2, 93 differences between them of over 0.3 eV (5.1 on average) were 15% off, and 95% had the right sign. So rev-vdW-DF2 missed our pass mark (0.5 eV and 15%). For 3 that burn two precursors' ligands, the mean absolute error was 5.53 eV (8.9% of the mean size) in rev-vdW-DF2, 4.46 (7.1%) in r²SCAN+rVV10, 5.67 (9.1%) in optB88-vdW and 4.88 (7.8%) in RPBE. So rev-vdW-DF2 missed our pass mark (the same).", "Against 15 barriers of small molecules on Ru, Rh, Ir and NiAl, derived from measurements (three are those of functionals that match molecular beams, one of them RPBE), the mean absolute error was 0.41 eV (46% of the mean size) in rev-vdW-DF2, 0.50 (55%) in r²SCAN+rVV10, 0.35 (39%) in optB88-vdW and 0.16 (18%) in RPBE. On average rev-vdW-DF2 put the 7 from the gas 0.56 eV (77%) too low, the 5 splittings on the surface 0.29 eV (31%) too low and the 3 recombinations 0.28 eV (22%) too high. In rev-vdW-DF2, 29 differences between them of over 0.2 eV (0.87 on average) were 58% off, and 86% had the right sign. So rev-vdW-DF2 missed our pass mark (0.2 eV and 25%, with differences under 50% off and 85% right in sign). RPBE met it. Trends between faces are barely tested. No measured case had a halogen, a precursor or a large ligand, or was on Mo or a silicide.", "Against 9 binding energies of H, O and small molecules on Ru, Rh and Ir, derived from measurements, the mean absolute error was 0.33 eV (29% of the mean size) in rev-vdW-DF2, 0.49 (43%) in r²SCAN+rVV10, 0.33 (29%) in optB88-vdW and 0.29 (25%) in RPBE. In rev-vdW-DF2, all of them were too strong. RPBE's error is mostly that of NH₃ and two alkanes, which it binds too weakly or not at all. In rev-vdW-DF2, 7 differences between them of over 0.2 eV (0.61 on average) were 25% off, and 100% had the right sign. So rev-vdW-DF2 missed our pass mark (0.2 eV and 25%, with differences under 50% off and 85% right in sign). Trends between faces are barely tested. No measured case had a halogen, a precursor or a large ligand, or was on Mo or a compound."], "this_network": {"fragments": 44, "steps": {"with a saddle": 66}, "layers": 10}, "how_steps_are_given": "Each functional's list is the reaction energy and the barrier (electronic, in eV), and log10 of the rate constant per second at 200, 300 and 400 °C. All are for the bare face, and count from reactants that lie apart, so crowding changes them. A rate is the constant times each reactant's coverage, and a landing's is for one site at its dose's pressure. The bonds and the prefactor are rev-vdW-DF2's, and the prefactor goes with the electronic barrier at 300 °C. The lists of fastest steps rank only scissions, chosen transfers and desorption, and not additions or most other reverse steps, which may be faster.", "cycle": {"simulation": "rev-vdW-DF2's at 300 °C", "outcome": "self-limited growth, with solid C favoured", "its last cycle's balance for each Ni atom, to two figures, without traces but with side reactions, which an endless supply of gas can make huge": "Ni(CH2CHCH2)2(g) + 2.6 Al(CH3)3(g) → 0.078 Ni2Al3(s) + 0.068 Ni3Al4(s) + 0.64 NiAl(s) + 1.4 Al(CH2CHCH2)(CH3)2(g) + 0.6 C2H2(g) + 5.4 CH3(g)", "route": "One closed route along that cycle's net flows, for one unit of NiAl. Others run beside it, so its net reaction needn't be the balance. By rev-vdW-DF2's free energies, about 1e-2 Pa of each by-product would stop it, and the model lets none build up. On balance this route takes up no H2.", "net": {"reaction": "Ni(CH2CHCH2)2(g) + 3 Al(CH3)3(g) → NiAl(s) + 2 Al(CH2CHCH2)(CH3)2(g) + 5 CH3(g)", "electronic energy, and free energy at 200, 300 and 400 °C with each gas at 1 bar, in eV": {"rev-vdW-DF2": [6.85, 4.58, 4.19, 3.79], "r²SCAN+rVV10": [5.86, 3.59, 3.2, 2.8], "optB88-vdW": [6.8, 4.53, 4.13, 3.74], "RPBE": [6.58, 4.31, 3.91, 3.52]}, "agreement": "The functionals agree on the sign at 300 °C, where they differ by up to 0.99 eV, or 26% of its mean size.", "by_other_methods": {"about": "Enthalpy at 298 K, partly from measurement. The gases and the solid's free atoms are in each method, in Gaussians, with rev-vdW-DF2's vibrations. The atoms condense by their elements' measured enthalpies of sublimation (CRC Handbook, 2000), and a compound forms from its elements in rev-vdW-DF2. It has no spin–orbit coupling, whose lowering of a heavy atom would put deposition further downhill. No rate or simulation uses it. Against the tabulated enthalpies of 12 reductions of gaseous halides and oxides by H₂, the mean absolute error was 0.46 eV (20% of the mean size) in ωB97M-V, 0.55 (23%) in ωB97M(2) and 0.35 (15%) in CCSD(T). So ωB97M-V missed our pass mark (0.5 eV and 15%). On the 26 reactions by which the slabs' methods were checked, the mean absolute error was 0.72 eV (21% of the mean size) in ωB97M-V, 0.85 (25%) in ωB97M(2) and 0.32 (9.4%) in CCSD(T). On the 3 that burn ligands, the mean absolute error was 1.68 eV (2.7% of the mean size) in ωB97M-V, 1.68 (2.7%) in ωB97M(2) and 0.32 (2.1%) in CCSD(T) (on the 1 that gave a value). No scored case had Rh or Ir. The double hybrid ωB97M(2) can break down on Ni and Co complexes: it gives 4.0 eV for Ni(CO)4 → Ni + 4 CO, over twice CCSD(T)'s 1.9. No scored case had Co.", "enthalpy_at_25_°C_eV": {"CCSD(T)": 6.67, "ωB97M-V": 6.03, "ωB97M(2)": 7.87}}}, "doses": [{"dose": "Ni(CH2CHCH2)2", "sum": "2 Ni2Al3(s) + Ni(CH2CHCH2)2(g) → 4 NiAl(s) + 2 Al(CH2CHCH2)* + Ni*", "steps": [{"step": "Ni(CH2CHCH2)2(g) → Ni(CH2CHCH2)2*", "rev-vdW-DF2": [-3.34, 0.0, 3.8, 3.8, 3.8], "r²SCAN+rVV10": [-3.45, 0.0, 3.8, 3.8, 3.8], "optB88-vdW": [-3.48, 0.0, 3.8, 3.8, 3.8], "RPBE": [-2.15, 0.0, 3.8, 3.8, 3.8]}, {"step": "Ni(CH2CHCH2)2* → Ni(CH2CHCH2)* + CH2CHCH2*", "rev-vdW-DF2": [-0.89, 0.23, 10.1, 10.5, 10.8], "r²SCAN+rVV10": [-0.94, 0.25, 9.9, 10.4, 10.7], "optB88-vdW": [-0.88, 0.21, 10.3, 10.7, 11.0], "RPBE": [-0.97, 0.18, 10.6, 11.0, 11.2], "bonds_at_the_saddle": "Ni–C 2.78 Å", "log10_prefactor": 12.6}, {"step": "Ni(CH2CHCH2)* → Ni* + CH2CHCH2*", "rev-vdW-DF2": [0.06, 0.85, 3.9, 5.4, 6.5], "r²SCAN+rVV10": [0.36, 1.11, 1.1, 3.1, 4.6], "optB88-vdW": [-0.05, 0.74, 5.0, 6.4, 7.3], "RPBE": [0.15, 0.87, 3.6, 5.2, 6.4], "bonds_at_the_saddle": "Ni–C 3.35 Å", "log10_prefactor": 12.9}, {"step": "Ni2Al3(s) → 2 NiAl(s) + Al*", "times": "2", "reaction_energy_eV": {"rev-vdW-DF2": 0.41, "r²SCAN+rVV10": 0.47, "optB88-vdW": 0.44, "RPBE": 0.33}}, {"step": "Al* + CH2CHCH2* → Al(CH2CHCH2)*", "times": "2", "rev-vdW-DF2": [0.68, -0.8, 1.6, 3.3], "r²SCAN+rVV10": [0.66, 1.48, -2.9, -0.1, 1.8], "optB88-vdW": [0.7, 1.3, -0.9, 1.5, 3.2], "RPBE": [0.65, 1.39, -1.9, 0.7, 2.5], "bonds_at_the_saddle": "Al–C 3.66 Å", "log10_prefactor": 12.9}]}, {"dose": "Al(CH3)3", "sum": "3 NiAl(s) + 3 Al(CH3)3(g) + 2 Al(CH2CHCH2)* + Ni* → 2 Ni2Al3(s) + 2 Al(CH2CHCH2)(CH3)2(g) + 5 CH3(g)", "steps": [{"step": "Al(CH3)3(g) → Al(CH3)3*", "times": "3", "rev-vdW-DF2": [-1.17, 0.0, 5.0, 4.9, 4.9], "r²SCAN+rVV10": [-1.32, 0.0, 5.0, 4.9, 4.9], "optB88-vdW": [-1.18, 0.0, 5.0, 4.9, 4.9], "RPBE": [-0.38, 0.0, 3.7, 3.2, 2.9]}, {"step": "Al(CH3)3* → Al(CH3)2* + CH3*", "times": "3", "rev-vdW-DF2": [-0.58, 0.0, 12.8, 12.7, 12.7], "r²SCAN+rVV10": [-0.64, 0.02, 12.5, 12.5, 12.5], "optB88-vdW": [-0.58, 0.0, 12.8, 12.8, 12.8], "RPBE": [-0.65, 0.0, 12.9, 12.8, 12.8], "bonds_at_the_saddle": "Al–C 2.43 Å", "log10_prefactor": 12.7}, {"step": "Al(CH3)2* → Al(CH3)* + CH3*", "times": "3", "rev-vdW-DF2": [-0.64, 0.01, 12.8, 12.8, 12.8], "r²SCAN+rVV10": [-0.61, 0.06, 12.3, 12.4, 12.5], "optB88-vdW": [-0.7, 0.0, 12.9, 12.9, 12.9], "RPBE": [-0.75, 0.0, 12.8, 12.8, 12.9], "bonds_at_the_saddle": "Al–C 2.41 Å", "log10_prefactor": 12.9}, {"step": "Al(CH3)* → Al* + CH3*", "times": "3", "rev-vdW-DF2": [-0.22, 0.72, 4.6, 5.9, 6.8], "r²SCAN+rVV10": [-0.18, 0.81, 3.6, 5.1, 6.1], "optB88-vdW": [-0.22, 0.76, 4.2, 5.5, 6.5], "RPBE": [-0.11, 0.93, 2.4, 4.0, 5.2], "bonds_at_the_saddle": "Al–C 2.46 Å", "log10_prefactor": 12.2}, {"step": "Al(CH2CHCH2)* + CH3* → Al(CH2CHCH2)(CH3)*", "times": "2", "rev-vdW-DF2": [0.2, 0.86, 2.9, 4.4, 5.5], "r²SCAN+rVV10": [0.11, 0.96, 1.8, 3.5, 4.8], "optB88-vdW": [0.23, 0.85, 3.0, 4.5, 5.6], "RPBE": [0.26, 0.98, 1.5, 3.3, 4.5], "bonds_at_the_saddle": "Al–C 2.78 Å", "log10_prefactor": 11.9}, {"step": "Al(CH2CHCH2)(CH3)* + CH3* → Al(CH2CHCH2)(CH3)2*", "times": "2", "rev-vdW-DF2": [0.33, 4.6, 5.8, 6.7], "r²SCAN+rVV10": [0.35, 0.69, 4.4, 5.7, 6.6], "optB88-vdW": [0.32, 0.7, 4.2, 5.5, 6.5], "RPBE": [0.43, 0.84, 2.8, 4.4, 5.5], "bonds_at_the_saddle": "Al–C 2.55 Å", "log10_prefactor": 11.7}, {"step": "Al(CH2CHCH2)(CH3)2* → Al(CH2CHCH2)(CH3)2(g)", "times": "2", "rev-vdW-DF2": [2.23, 2.23, -4.7, -0.6, 2.3], "r²SCAN+rVV10": [2.38, 2.38, -6.3, -1.9, 1.2], "optB88-vdW": [2.28, 2.28, -5.2, -1.0, 1.9], "RPBE": [1.09, 1.09, 7.4, 9.4, 10.8], "log10_prefactor": 19.0}, {"step": "CH3* → CH3(g)", "times": "5", "rev-vdW-DF2": [2.63, 2.63, -11.2, -6.5, -3.3], "r²SCAN+rVV10": [2.53, 2.53, -10.2, -5.7, -2.6], "optB88-vdW": [2.64, 2.64, -11.3, -6.7, -3.4], "RPBE": [2.27, 2.27, -7.3, -3.3, -0.6], "log10_prefactor": 16.6}, {"step": "Ni* → Ni(s)", "reaction_energy_eV": {"rev-vdW-DF2": 0.06, "r²SCAN+rVV10": -0.2, "optB88-vdW": 0.13, "RPBE": 0.2}}, {"step": "1/3 Ni(s) + Al* → 1/3 NiAl3(s)", "times": "3", "reaction_energy_eV": {"rev-vdW-DF2": -0.47, "r²SCAN+rVV10": -0.54, "optB88-vdW": -0.41, "RPBE": -0.43}}, {"step": "2/3 NiAl3(s) → 1/3 Ni2Al3(s) + Al*", "times": "3/2", "reaction_energy_eV": {"rev-vdW-DF2": -0.01, "r²SCAN+rVV10": 0.03, "optB88-vdW": -0.1, "RPBE": -0.04}}, {"step": "2 NiAl(s) + Al* → Ni2Al3(s)", "times": "3/2", "reaction_energy_eV": {"rev-vdW-DF2": -0.41, "r²SCAN+rVV10": -0.47, "optB88-vdW": -0.44, "RPBE": -0.33}}]}]}, "competing_reactions": {"fastest_steps_of_each_reactant_and_ligand": {"Ni(CH2CHCH2)2*": [{"step": "Ni(CH2CHCH2)2* → Ni(CH2CHCH2)* + CH2CHCH2*", "values": "as above"}, {"step": "Ni(CH2CHCH2)2* → Ni(CH2CHCH2)(CH2CHCH)* + H*", "rev-vdW-DF2": [-0.69, 0.81, 5.9, 7.1, 7.9], "r²SCAN+rVV10": [-0.81, 0.82, 5.7, 7.0, 7.8], "optB88-vdW": [-0.68, 0.82, 5.7, 6.9, 7.8], "RPBE": [0.93, 4.5, 6.0, 7.0], "bonds_at_the_saddle": "C–H 1.60 Å", "log10_prefactor": 14.2}, {"step": "Ni(CH2CHCH2)2* + H* → Ni(CH2CHCH2)* + CH3CHCH2*", "rev-vdW-DF2": [-0.81, 1.33, -1.1, 1.3, 3.0], "r²SCAN+rVV10": [-0.86, 1.35, -1.3, 1.1, 2.9], "optB88-vdW": [-0.74, 1.42, -2.1, 0.5, 2.4], "RPBE": [-1.0, 1.34, -1.3, 1.2, 2.9], "bonds_at_the_saddle": "Ni–C 2.51 Å, C–H 1.50 Å", "log10_prefactor": 13.0}, {"step": "Ni(CH2CHCH2)2* → Ni(CH2CHCH2)2(g)", "rev-vdW-DF2": [3.34, 3.34, -18.1, -12.0, -7.8], "r²SCAN+rVV10": [3.45, 3.45, -19.3, -13.0, -8.7], "optB88-vdW": [3.48, 3.48, -19.7, -13.3, -8.9], "RPBE": [2.15, 2.15, -5.4, -1.6, 1.1], "log10_prefactor": 17.3}], "Al(CH3)3*": [{"step": "Al(CH3)3* → Al(CH3)2* + CH3*", "values": "as above"}, {"step": "Al(CH3)3* → Al(CH3)3(g)", "rev-vdW-DF2": [1.17, 1.17, 5.8, 7.8, 9.2], "r²SCAN+rVV10": [1.32, 1.32, 4.2, 6.5, 8.1], "optB88-vdW": [1.18, 1.18, 5.7, 7.8, 9.2], "RPBE": [0.38, 0.38, 13.0, 13.1, 13.1], "log10_prefactor": 18.1}], "H2*": [{"step": "H2* → H2(g)", "rev-vdW-DF2": [0.05, 0.05, 11.5, 11.4, 11.3], "r²SCAN+rVV10": [0.05, 0.05, 11.5, 11.4, 11.3], "optB88-vdW": [0.06, 0.06, 11.3, 11.3, 11.2], "RPBE": [-0.01, 0.0, 12.1, 11.9, 11.8], "log10_prefactor": 11.8}, {"step": "H2* → 2 H*", "rev-vdW-DF2": [-0.8, 0.24, 8.2, 8.4, 8.6], "r²SCAN+rVV10": [-0.92, 0.27, 7.9, 8.2, 8.4], "optB88-vdW": [-0.87, 0.26, 8.0, 8.3, 8.5], "RPBE": [-0.73, 0.32, 7.3, 7.7, 8.0], "bonds_at_the_saddle": "H–H 0.92 Å", "log10_prefactor": 10.6}], "CH2CHCH2*": [{"step": "CH2CHCH2* → CH2CHCH* + H*", "rev-vdW-DF2": [0.15, 1.32, 1.0, 3.2, 4.8], "r²SCAN+rVV10": [0.07, 1.4, 0.2, 2.6, 4.2], "optB88-vdW": [0.13, 1.33, 1.0, 3.2, 4.8], "RPBE": [0.14, 1.32, 1.0, 3.2, 4.8], "bonds_at_the_saddle": "C–H 1.60 Å", "log10_prefactor": 14.8}], "CH3*": [{"step": "CH3* → CH2* + H*", "rev-vdW-DF2": [-0.02, 1.44, -1.7, 0.7, 2.4], "r²SCAN+rVV10": [0.0, 1.56, -2.9, -0.3, 1.5], "optB88-vdW": [-0.07, 1.49, -2.2, 0.3, 2.1], "RPBE": [0.02, 1.5, -2.4, 0.2, 1.9], "bonds_at_the_saddle": "C–H 1.63 Å", "log10_prefactor": 13.4}, {"step": "CH3* → CH3(g)", "values": "as above"}]}, "the_precursor_alone": {"about": "One dose and purge of the precursor on the clean face at 400 °C, in rev-vdW-DF2's simulation.", "gases_given_off_less_taken_up_per_nm2": {"H2(g)": 5.6, "Ni(CH2CHCH2)2(g)": -3.0, "C2H2(g)": 0.81, "CH3CHCH2(g)": 0.37}, "left_on_each_nm2": {"CHCHCH*": 4.2, "C*": 0.72, "CH2CCH*": 0.41, "Ni*": 0.34, "Al(CH2CHCH2)*": 0.32, "CH*": 0.084}, "one_of_its_routes": "Ni2Al3(s) + Ni(CH2CHCH2)2(g) → 3 NiAl(s) + 2 CHCHCH* + 2 H2(g)", "steps": [{"step": "Ni(CH2CHCH2)2(g) → Ni(CH2CHCH2)2*", "values": "as above"}, {"step": "Ni(CH2CHCH2)2* → Ni(CH2CHCH2)* + CH2CHCH2*", "values": "as above"}, {"step": "Ni(CH2CHCH2)* → Ni(CH2CHCH)* + H*", "rev-vdW-DF2": [0.05, 1.01, 3.4, 5.0, 6.1], "r²SCAN+rVV10": [0.13, 1.09, 2.7, 4.3, 5.6], "optB88-vdW": [-0.06, 1.03, 3.3, 4.9, 6.0], "RPBE": [0.15, 1.17, 1.7, 3.6, 4.9], "bonds_at_the_saddle": "C–H 1.66 Å", "log10_prefactor": 13.9}, {"step": "Ni(CH2CHCH)* → Ni* + CH2CHCH*", "rev-vdW-DF2": [0.16, 0.52, 7.4, 8.4, 9.0], "r²SCAN+rVV10": [0.29, 0.6, 6.5, 7.6, 8.4], "optB88-vdW": [0.13, 0.51, 7.5, 8.4, 9.1], "RPBE": [0.14, 0.53, 7.2, 8.2, 8.9], "bonds_at_the_saddle": "Ni–C 2.54 Å", "log10_prefactor": 12.9}, {"step": "CH2CHCH2* → CH2CHCH* + H*", "values": "as above"}, {"step": "CH2CHCH* → CHCHCH* + H*", "times": "2", "rev-vdW-DF2": [-0.25, 1.1, 3.0, 4.8, 6.1], "r²SCAN+rVV10": [-0.31, 1.26, 1.3, 3.4, 4.9], "optB88-vdW": [-0.31, 1.07, 3.4, 5.1, 6.3], "RPBE": [-0.08, 1.21, 1.9, 3.9, 5.3], "bonds_at_the_saddle": "C–H 1.71 Å", "log10_prefactor": 14.5}, {"step": "2 H* → H2*", "times": "2", "rev-vdW-DF2": [0.8, 1.05, 2.4, 4.2, 5.6], "r²SCAN+rVV10": [0.92, 1.19, 0.9, 3.0, 4.5], "optB88-vdW": [0.87, 1.13, 1.5, 3.5, 5.0], "RPBE": [0.73, 1.05, 2.3, 4.2, 5.6], "bonds_at_the_saddle": "H–H 0.92 Å", "log10_prefactor": 13.4}, {"step": "H2* → H2(g)", "times": "2", "values": "as above"}, {"step": "Ni* → Ni(s)", "values": "as above"}, {"step": "Ni2Al3(s) → 2 NiAl(s) + Al*", "values": "as above"}, {"step": "1/3 Ni(s) + Al* → 1/3 NiAl3(s)", "times": "3", "values": "as above"}, {"step": "1/2 NiAl3(s) → 1/2 NiAl(s) + Al*", "times": "2", "reaction_energy_eV": {"rev-vdW-DF2": 0.09, "r²SCAN+rVV10": 0.14, "optB88-vdW": 0.04, "RPBE": 0.05}}]}, "by_thermodynamics": {"about": "Each reactant's most favourable overall reaction by itself or with the film, whatever its rate, among the calculated solids and this network's gases, by rev-vdW-DF2's free energy at 300 °C.", "Ni(CH2CHCH2)2": {"reaction": "Ni2Al3(s) + Ni(CH2CHCH2)2(g) → 3 NiAl(s) + 7/2 C(s) + 5/2 CH4(g)", "electronic energy, and free energy at 200, 300 and 400 °C with each gas at 1 bar, in eV": {"rev-vdW-DF2": [-4.69, -5.51, -5.67, -5.83], "r²SCAN+rVV10": [-4.87, -5.7, -5.86, -6.01], "optB88-vdW": [-4.6, -5.43, -5.59, -5.74], "RPBE": [-4.11, -4.94, -5.1, -5.25]}, "agreement": "The functionals agree on the sign at 300 °C, where they differ by up to 0.76 eV, or 14% of its mean size."}, "Al(CH3)3": {"reaction": "Al(CH3)3(g) → 1/4 Al4C3(s) + 9/4 CH4(g)", "electronic energy, and free energy at 200, 300 and 400 °C with each gas at 1 bar, in eV": {"rev-vdW-DF2": [-1.58, -1.92, -1.98, -2.05], "r²SCAN+rVV10": [-1.71, -2.04, -2.11, -2.17], "optB88-vdW": [-1.54, -1.87, -1.94, -2.01], "RPBE": [-1.28, -1.62, -1.69, -1.75]}, "agreement": "The functionals agree on the sign at 300 °C, where they differ by up to 0.42 eV, or 22% of its mean size."}, "H2": "none"}, "decomposition_in_the_gas": {"method": "Single points in Gaussian bases in our DFT code, on PBE0-D3(BJ) structures, for the single steps that a search with the learned potential OrbMol-v2 found likeliest. Saddles have transition-state theory's rates, and bonds that break without one a ceiling, from rejoining at every collision. The rates are for 10 Pa of the vapour in 100 Pa of N2, and are forward ones alone, so less is lost where the products rejoin. Surfaces, chains and routes of several steps aren't counted, and can be far faster. Against 5 measured rates of silanes' and aluminium alkyls' eliminations at high pressure, the rates were off by a mean factor of 18.1 in ωB97M-V, 19.8 in PBE0-D3(BJ) and 86.0 in r²SCAN-D4. As free-energy barriers, in ωB97M-V, 8 differences between them of over 0.2 eV (0.68 on average) were 29% off, and 100% had the right sign. So ωB97M-V missed our pass mark (tenfold, with differences under 50% off and 85% right in sign). No transition metal's rate was checked, nor the slowing at low pressure. These rates aren't in the simulation.", "Ni(CH2CHCH2)2": {"fastest_at_400_°C": "Ni(CH2CHCH2)2 → Ni + CH2CHCH2CH2CHCH2", "doubts": ["Some of these results are doubtful; see the notes after them."], "log10 of a ceiling on the calculated channels' forward rate per second at 200, 300 and 400 °C": {"ωB97M-V": [-9.1, -4.5, -1.2], "PBE0-D3(BJ)": [-11.0, -6.0, -2.5], "r²SCAN-D4": [-18.6, -11.8, -7.0], "ωB97M(2)": [-25.7, -17.7, -12.1], "CCSD(T)": [-18.4, -12.1, -7.7]}, "notes_on_the_results": {"doubts": ["The fastest channel, Ni(CH2CHCH2)2 → Ni + CH2CHCH2CH2CHCH2, needs a change of spin, so its real rate may be lower by many powers of ten.", "ωB97M-V's energy of Ni(CH2CHCH2)2 → Ni + CH2CHCH2CH2CHCH2 is 84 kJ/mol below CCSD(T)'s 334 (both electronic), so the main value is unsure.", "The energy of Ni(CH2CHCH2)2 → Ni + CH2CHCH2CH2CHCH2 by ωB97M(2) lies 66 kJ/mol outside the other functionals' 250 to 357 (all electronic). Either side may be wrong."]}}, "Al(CH3)3": {"fastest_at_400_°C": "Al(CH3)3 → Al(CH3)2 + CH3", "log10 of a ceiling on the calculated channels' forward rate per second at 200, 300 and 400 °C": {"ωB97M-V": [-21.6, -14.8, -9.9], "PBE0-D3(BJ)": [-18.9, -12.6, -8.1], "r²SCAN-D4": [-17.6, -11.4, -7.1], "ωB97M(2)": [-21.1, -14.3, -9.6], "CCSD(T)": [-20.3, -13.7, -9.0]}}, "H2": {"fastest_at_400_°C": "H2 → 2 H", "log10 of a ceiling on the calculated channels' forward rate per second at 200, 300 and 400 °C": {"ωB97M-V": [-39.8, -31.6, -25.8], "PBE0-D3(BJ)": [-38.0, -30.1, -24.5], "r²SCAN-D4": [-39.4, -31.3, -25.6], "ωB97M(2)": [-39.8, -31.6, -25.8], "CCSD(T)": [-40.2, -31.9, -26.1]}}}}, "simulated_growth": {"about": "Simulated every 25 °C. Growth is the metal's atoms a nm² in the last cycle, and counts from 0.15. It's unlimited, as in chemical vapour deposition, if it's over 30 or if a dose of the precursor by itself still deposits over a quarter as much after 200 to 1,900 s of it, on the shared steps, which lack any traps or routes that this cycle's add. That deposit may then still be changing, by tenfold or more. What one reactant deposits otherwise is named at about that share, and etching is a net loss of the metal. Such rates assume an endless supply of gas. Self-limited growth needn't be saturated, since the cycle may clear the residues that stop a reactant by itself. A window is where growth is self-limited, the metal's share of the deposit is within 9 at.% of the film's, the precursor doesn't go on depositing with its residues, and no foreign solid is named. One is named only if it's favoured at the end of every dose (in unlimited growth, of the precursor's), among the elements and the incomplete set of compounds, nearly all binary, that were calculated. The face also has to hold over one atom a nm² of each of its foreign elements, even if only in whole ligands, so a solid may be favoured within a window too. Of several, the one that gains most for each of its atoms is named, though another may be more stable. Where the cycles swing, and no solid passes that test in all of them, one that passes it in over half of them is named. All four functionals put every checked deposition from a halide, a carbonyl or RuO4 too far uphill, by about half of its enthalpy's mean size, so a lack of growth, or etching, may be false even where they agree.", "doubt": "Any metal from the precursor by itself grows at this compound face's rates, though it would soon cover the face, so such growth may be false. As the precursor lands, a ligand already lets go of much of its hold on the metal, so its binding includes that, and its first barriers aren't those of the whole molecule. Whether a search finds such a form is partly chance, and can make similar precursors' binding differ by over 2 eV. The precursor's carbon has no sink in the model's main runs, so any that stays shuts the face, and limits the growth by assumption. A lack of deposition by the precursor alone, or a window's upper end, is therefore no sign that it's stable. In the other limit, if its carbon can also become graphite with no barrier, which may be too easy, the precursor alone first goes on depositing at 375 °C in rev-vdW-DF2. Only bare C atoms and chains become graphite, so any other fragments can jam the face, and delay that by over 100 K. In rev-vdW-DF2 at 325 to 350 °C a dose converts or removes nearly all of the main solid in the one layer within reach, so with a deeper reach it might go on.", "rev-vdW-DF2": {"outcomes": {"50 °C": "no growth of Ni2Al3", "75 to 200 °C": "no growth of Ni2Al3, with solid C favoured", "225 to 275 °C": "self-limited growth, off the film's composition, with solid C favoured", "300 °C": "self-limited growth, with solid C favoured", "325 to 350 °C": "self-limited growth, with solid C favoured; a dose converts or removes nearly all of the main solid within reach, so the amounts may depend on that assumed depth", "375 to 400 °C": "growth, with solid C favoured; the co-reactant by itself, from the clean face, goes on depositing its own metal", "425 to 450 °C": "growth, off the film's composition, with solid C favoured; the co-reactant by itself, from the clean face, goes on depositing its own metal", "475 to 550 °C": "the cycles deposit an excess of the co-reactant's metal, off the film's composition, with solid C favoured; a dose converts or removes nearly all of the main solid within reach, so the amounts may depend on that assumed depth; the co-reactant by itself, from the clean face, goes on depositing its own metal", "575 to 625 °C": "unlimited growth, off the film's composition, with solid C favoured; a dose converts or removes nearly all of the main solid within reach, so the amounts may depend on that assumed depth; the co-reactant by itself, from the clean face, goes on depositing its own metal; the precursor by itself deposits more if its residues can form Ni3C (which is unstable to its elements at 300 °C, and so stands for an impure film)", "650 °C": "unlimited growth, off the film's composition, with solid C favoured; the co-reactant by itself, from the clean face, goes on depositing its own metal; the precursor by itself deposits more if its residues can form Ni3C (which is unstable to its elements at 300 °C, and so stands for an impure film)"}, "°C": [100, 150, 200, 250, 300, 350, 400], "Ni in a cycle": [0.012, 0, 0.059, 0.49, 0.72, 2.3, 3.8], "Al in a cycle": [0.0073, 0, 0.06, 0.49, 0.83, 3.4, 7.5], "Ni from the precursor alone, with no sink for its carbon": [0, 0, 0, 0, 0, 0.0071, 0], "Ni from the precursor alone, if its residues can form solids, and its carbon graphite, with no barrier": [0, 0, 0, 0, 0, 0.019, 1.1], "atoms from Al(CH3)3 alone, in one dose after a long exposure of the clean face": [0, 0, 0, 0, 0.021, 0.39, 3.5], "still_changing_in_the_last_cycle": "50, 100 and 200 to 225 °C", "C left in broken ligands by its first dose": [6.4, 7.3, 15, 15, 15, 15, 15], "at_200_°C_where_the_cycles_give_no_growth": {"left_on_each_nm2": {"CHCHCH*": 2.4, "CH2*": 2.2, "CH*": 1.0, "Ni*": 0.77}, "most_limiting_step": "CH2CHCH2* + H* → CH3CHCH2*, in the dose and purge of H2. Its barrier on the bare face is 1.11 eV. Made ten times faster both ways, it raises the growth a few cycles later from 0.058 to 0.15, the most of 13 tried that pile up no residue. Over the last 20 of 200 more cycles the mean growth is 0.065 with that haste, and 0.041 without."}}, "r²SCAN+rVV10": {"outcomes": {"50 to 75 °C": "no growth of Ni2Al3", "100 °C": "no growth of Ni2Al3, with solid C favoured", "125 °C": "self-limited growth, off the film's composition, with solid C favoured", "150 to 200 °C": "no growth of Ni2Al3, with solid C favoured", "225 °C": "self-limited growth, with solid C favoured", "250 °C": "self-limited growth, with solid C favoured; a dose converts or removes nearly all of the main solid within reach, so the amounts may depend on that assumed depth", "275 °C": "growth, with solid C favoured; the co-reactant by itself, from the clean face, goes on depositing its own metal", "300 to 350 °C": "growth, off the film's composition, with solid C favoured; the co-reactant by itself, from the clean face, goes on depositing its own metal", "375 °C": "growth, off the film's composition, with solid C favoured; a dose converts or removes nearly all of the main solid within reach, so the amounts may depend on that assumed depth; the co-reactant by itself, from the clean face, goes on depositing its own metal", "400 to 450 °C": "the cycles deposit an excess of the co-reactant's metal, off the film's composition, with solid C favoured; the co-reactant by itself, from the clean face, goes on depositing its own metal", "475 to 500 °C": "the cycles deposit an excess of the co-reactant's metal, off the film's composition, with solid Al4C3 favoured; the co-reactant by itself, from the clean face, goes on depositing its own metal", "525 to 600 °C": "the cycles deposit an excess of the co-reactant's metal, off the film's composition, with solid Al4C3 favoured; a dose converts or removes nearly all of the main solid within reach, so the amounts may depend on that assumed depth; the co-reactant by itself, from the clean face, goes on depositing its own metal", "625 °C": "the cycles deposit an excess of the co-reactant's metal, off the film's composition, with solid Al4C3 favoured; a dose converts or removes nearly all of the main solid within reach, so the amounts may depend on that assumed depth; the co-reactant by itself, from the clean face, goes on depositing its own metal; the precursor by itself deposits more if its residues can form Ni3C (which is unstable to its elements at 300 °C, and so stands for an impure film)", "650 °C": "unlimited growth, off the film's composition, with solid C favoured; a dose converts or removes nearly all of the main solid within reach, so the amounts may depend on that assumed depth; the co-reactant by itself, from the clean face, goes on depositing its own metal; the precursor by itself deposits more if its residues can form Ni3C (which is unstable to its elements at 300 °C, and so stands for an impure film)"}, "°C": [100, 150, 200, 250, 300, 350, 400], "Ni in a cycle": [0.021, 0.08, 0.081, 0.63, 0.27, 1.5, 3.1], "Al in a cycle": [0.016, 0.079, 0.085, 0.93, 0.73, 8.1, 68], "Ni from the precursor alone, with no sink for its carbon": [0, 0.012, 0, 0, 0, 0, 0], "Ni from the precursor alone, if its residues can form solids, and its carbon graphite, with no barrier": [0, 0.012, 0, 0, 0, 0, 0.042], "atoms from Al(CH3)3 alone, in one dose after a long exposure of the clean face": [0, 0, 0, 0.041, 0.77, 8.7, 41], "still_changing_in_the_last_cycle": "150 °C", "C left in broken ligands by its first dose": [2.9, 6.5, 12, 15, 15, 14, 14], "at_100_°C_where_the_cycles_give_no_growth": {"left_on_each_nm2": {"Al(CH2CHCH2)(CH3)2*": 2.2, "H*": 1.9, "Ni(CH2CHCH2)(CH2CHCH)*": 1.6, "Ni(CH2CHCH2)*": 0.7}, "most_limiting_step": "Ni(CH2CHCH2)* → Ni* + CH2CHCH2*, in the dose and purge of Al(CH3)3. Its barrier on the bare face is 1.11 eV. Made ten times faster both ways, it raises the growth a few cycles later from 0.022 to 0.23, the most of 13 tried that pile up no residue. Over the last 20 of 200 more cycles the mean growth is 0.22 with that haste, and 0.03 without. It makes a bare adatom, which real growth may not need."}}, "optB88-vdW": {"outcomes": {"50 °C": "no growth of Ni2Al3", "75 to 200 °C": "no growth of Ni2Al3, with solid C favoured", "225 to 275 °C": "self-limited growth, off the film's composition, with solid C favoured", "300 °C": "self-limited growth, with solid C favoured", "325 °C": "self-limited growth, with solid C favoured; a dose converts or removes nearly all of the main solid within reach, so the amounts may depend on that assumed depth", "350 to 375 °C": "self-limited growth, with solid C favoured", "400 °C": "growth, with solid C favoured; the co-reactant by itself, from the clean face, goes on depositing its own metal", "425 °C": "growth, off the film's composition, with solid C favoured; a dose converts or removes nearly all of the main solid within reach, so the amounts may depend on that assumed depth; the co-reactant by itself, from the clean face, goes on depositing its own metal", "450 °C": "growth, off the film's composition, with solid C favoured; the co-reactant by itself, from the clean face, goes on depositing its own metal", "475 to 525 °C": "the cycles deposit an excess of the co-reactant's metal, off the film's composition, with solid C favoured; a dose converts or removes nearly all of the main solid within reach, so the amounts may depend on that assumed depth; the co-reactant by itself, from the clean face, goes on depositing its own metal", "550 to 575 °C": "the cycles deposit an excess of the co-reactant's metal, off the film's composition, with solid Al4C3 favoured; a dose converts or removes nearly all of the main solid within reach, so the amounts may depend on that assumed depth; the co-reactant by itself, from the clean face, goes on depositing its own metal", "600 °C": "the cycles deposit an excess of the co-reactant's metal, off the film's composition, with solid Al4C3 favoured; a dose converts or removes nearly all of the main solid within reach, so the amounts may depend on that assumed depth; the co-reactant by itself, from the clean face, goes on depositing its own metal; the precursor by itself deposits more if its residues can form Ni3C (which is unstable to its elements at 300 °C, and so stands for an impure film)", "625 to 650 °C": "unlimited growth, off the film's composition, with solid C favoured; a dose converts or removes nearly all of the main solid within reach, so the amounts may depend on that assumed depth; the co-reactant by itself, from the clean face, goes on depositing its own metal; the precursor by itself deposits more if its residues can form Ni3C (which is unstable to its elements at 300 °C, and so stands for an impure film)"}, "°C": [100, 150, 200, 250, 300, 350, 400], "Ni in a cycle": [0.0065, 0.0079, 0.054, 0.42, 1.1, 2.8, 4.4], "Al in a cycle": [0, -0.0083, 0.041, 0.42, 1.3, 4.2, 7.3], "Ni from the precursor alone, with no sink for its carbon": [0.024, 0, 0, 0, 0, 0, 0.015], "Ni from the precursor alone, if its residues can form solids, and its carbon graphite, with no barrier": [0.024, 0, 0, 0, 0, 0.015, 1.1], "atoms from Al(CH3)3 alone, in one dose after a long exposure of the clean face": [0, 0, 0, 0, 0, 0.28, 2.5], "still_changing_in_the_last_cycle": "125 and 225 °C", "C left in broken ligands by its first dose": [6.4, 7.6, 15, 15, 15, 15, 15], "at_200_°C_where_the_cycles_give_no_growth": {"left_on_each_nm2": {"CHCHCH*": 3.7, "Ni*": 3.6, "CH2*": 1.4, "Al(CH2CHCH2)(CH3)2*": 0.66}, "most_limiting_step": "CH2CHCH2* + H* → CH3CHCH2*, in the dose and purge of H2. Its barrier on the bare face is 1.17 eV. Made ten times faster both ways, it raises the growth a few cycles later from 0.055 to 0.26, the most of 15 tried that pile up no residue. Over the last 20 of 200 more cycles the mean growth is 0.15 with that haste, and 0.047 without."}}, "RPBE": {"outcomes": {"50 to 100 °C": "no growth of Ni2Al3", "125 to 175 °C": "no growth of Ni2Al3, with solid C favoured", "200 °C": "no growth of Ni2Al3", "225 °C": "no growth of Ni2Al3, with solid C favoured", "250 °C": "self-limited growth, with solid C favoured", "275 °C": "no growth of Ni2Al3, with solid C favoured", "300 to 325 °C": "no growth of Ni2Al3, with solid C favoured; the co-reactant by itself, from the clean face, goes on depositing its own metal", "350 to 375 °C": "the cycles deposit an excess of the co-reactant's metal, with solid C favoured; the co-reactant by itself, from the clean face, goes on depositing its own metal", "400 °C": "growth, off the film's composition, with solid C favoured; the co-reactant by itself, from the clean face, goes on depositing its own metal", "425 to 500 °C": "the cycles deposit an excess of the co-reactant's metal, off the film's composition, with solid C favoured; the co-reactant by itself, from the clean face, goes on depositing its own metal", "525 to 575 °C": "unlimited growth, off the film's composition, with solid C favoured; a dose converts or removes nearly all of the main solid within reach, so the amounts may depend on that assumed depth; the co-reactant by itself, from the clean face, goes on depositing its own metal", "600 to 625 °C": "unlimited growth, off the film's composition, with solid C favoured; a dose converts or removes nearly all of the main solid within reach, so the amounts may depend on that assumed depth; the co-reactant by itself, from the clean face, goes on depositing its own metal; the precursor by itself deposits more if its residues can form Ni3C (which is unstable to its elements at 300 °C, and so stands for an impure film)", "650 °C": "unlimited growth, off the film's composition, with solid C favoured; the co-reactant by itself, from the clean face, goes on depositing its own metal"}, "°C": [100, 150, 200, 250, 300, 350, 400], "Ni in a cycle": [0, 0.013, 0.041, 0.27, 0.012, 0.015, 0.48], "Al in a cycle": [0, 0.025, 0.043, 0.3, 0.042, 3.3, 27], "Ni from the precursor alone, with no sink for its carbon": [0, 0.026, 0, 0, 0, 0, 0], "Ni from the precursor alone, if its residues can form solids, and its carbon graphite, with no barrier": [0, 0.026, 0, 0, 0, 0, 0.25], "atoms from Al(CH3)3 alone, in one dose after a long exposure of the clean face": [0, 0, 0, 0.0074, 0.31, 3.5, 4.7], "still_changing_in_the_last_cycle": "150 to 175 and 275 to 300 °C", "earlier_cycles_that_did_grow_where_the_last_doesn't,_if_ten_or_more": {"125 °C": 12, "275 °C": 56}, "where_the_layer_swings_from_cycle_to_cycle_so_that_the_last_ones'_mean_is_given": "75 °C", "C left in broken ligands by its first dose": [3.7, 6.7, 7.8, 9.9, 10, 9.5, 5.8], "at_225_°C_where_the_cycles_give_no_growth": {"left_on_each_nm2": {"CH*": 4.0, "CHCHCH*": 0.081}, "most_limiting_step": "CH3* → CH3(g), in the dose and purge of Al(CH3)3. Its barrier on the bare face is 2.27 eV. Made ten times faster both ways, it raises the growth a few cycles later from 0.092 to 0.39, the most of 9 tried that pile up no residue. Over the last 20 of 200 more cycles the mean growth is 0.39 with that haste, and 0.099 without."}}, "rev-vdW-DF2, if every adsorbate crowds every other": {"50 °C": "no growth of Ni2Al3", "75 to 350 °C": "no growth of Ni2Al3, with solid C favoured", "375 to 450 °C": "unlimited growth, off the film's composition, with solid C favoured; the co-reactant by itself, from the clean face, goes on depositing its own metal", "475 to 500 °C": "unlimited growth, off the film's composition, with solid C favoured; a dose converts or removes nearly all of the main solid within reach, so the amounts may depend on that assumed depth; the co-reactant by itself, from the clean face, goes on depositing its own metal", "525 to 625 °C": "unlimited growth, off the film's composition, with solid C favoured; the co-reactant by itself, from the clean face, goes on depositing its own metal", "650 °C": "unlimited growth, off the film's composition, with solid C favoured; the co-reactant by itself, from the clean face, goes on depositing its own metal; the precursor by itself deposits more if its residues can form Ni3C (which is unstable to its elements at 300 °C, and so stands for an impure film)"}}, "one_simulated_cycle": {"about": "Cycle 32 of rev-vdW-DF2's simulation at 300 °C, on each nm². Only the largest amounts are given.", "doses": [{"dose": "Ni(CH2CHCH2)2", "gases_given_off_less_taken_up": {"H2(g)": 0.79, "Ni(CH2CHCH2)2(g)": -0.72, "C2H2(g)": 0.0094, "CH3CHCH2(g)": 0.005}, "left_after_its_purge": {"CH*": 6.6, "Al(CH2CHCH2)*": 0.98, "CHCHCH*": 0.74, "Ni*": 0.44, "C*": 0.3, "CH2*": 0.12}, "change_in_solids": {"NiAl(s)": 2.5, "Ni2Al3(s)": -0.54, "Ni3Al4(s)": -0.46, "Ni5Al3(s)": 0.041}}, {"dose": "Al(CH3)3", "gases_given_off_less_taken_up": {"CH3(g)": 3.9, "Al(CH3)3(g)": -2.0, "Al(CH2CHCH2)(CH3)2(g)": 1.0, "H2(g)": 0.25, "AlH(CH3)2(g)": 0.023}, "left_after_its_purge": {"CH*": 6.3, "CHCHCH*": 0.74, "CH2CCH*": 0.064, "Al*": 0.064, "CH2*": 0.055}, "change_in_solids": {"NiAl(s)": -2.7, "Ni2Al3(s)": 0.78, "Ni3Al4(s)": 0.6, "Ni5Al3(s)": -0.041}}, {"dose": "H2", "gases_given_off_less_taken_up": {"H2(g)": -1.0, "C2H2(g)": 0.42, "Al(CH3)3(g)": 0.13}, "left_after_its_purge": {"CH*": 6.6, "CH2*": 0.35, "CHCHCH*": 0.23, "Al(CH2CHCH2)*": 0.12, "C*": 0.079, "Al*": 0.055}, "change_in_solids": {"NiAl(s)": 0.63, "Ni2Al3(s)": -0.18, "Ni3Al4(s)": -0.091}}]}, "simulated_window_up_to_400_°C": {"rev-vdW-DF2": "none", "r²SCAN+rVV10": "none", "optB88-vdW": "none", "RPBE": "none", "agreement": "No functional has one.", "rev-vdW-DF2, if every adsorbate crowds every other": "none", "self-limited growth, without the window's other conditions": {"rev-vdW-DF2": "225 to 350 °C", "r²SCAN+rVV10": "125 and 225 to 250 °C", "optB88-vdW": "225 to 375 °C", "RPBE": "250 °C"}}}